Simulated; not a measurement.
{"formula": "TlDyTe2", "space_group": "R-3m", "property": "Bader charges", "method": {"name": "r²SCAN+rVV10, with Bader's analysis of the density", "program": "our DFT code", "known_error": "In our tests on ten compounds of lanthanides with 4f in the core, our DFT code's charge on the lanthanide was 0.03 to 0.08 e higher than VASP's, and no other element's differed by more."}, "notes": ["A Bader charge is not an oxidation state: in a salt it's usually smaller, and in an alloy it also counts how the atoms share the space.", "Our own script averages the atoms' charges, and gives any maximum of the density on a bond between two like atoms of a non-metal or metalloid to those atoms.", "The values leave out spin–orbit coupling.", "The remaining notes are on the crystal's structure and ground state.", "Dy is calculated as trivalent, with its 4f electrons held in the core, so their moment and levels are left out. Its PAW file is pslibrary's, regenerated with an added f projector that was set by agreement with VASP.", "Without spin–orbit coupling, a narrow gap in r²SCAN+rVV10 of a compound of Sb, Te, Hg or Tl can be too wide as well as too narrow.", "With spin–orbit coupling a gap in r²SCAN+rVV10 is usually too narrow, so it needn't be nearer the real one than the gap without.", "The ground state's values with spin–orbit coupling are our DFT code's without it, plus the changes that VASP finds in r²SCAN, since our DFT code can't add it with our PAW files that hold 4f electrons in the core."], "caution": "The crystal's structure or ground state is in some doubt; see the notes after the results.", "values": {"mean_charges_e": {"Tl": 0.5, "Dy": 1.77, "Te": -1.13}, "mean_basin_volumes_Å3": {"Tl": 31.8, "Dy": 18.0, "Te": 42.9}}, "structure": {"cell": {"a": 4.399, "c": 24.271}, "sites": [["Tl", "3a", 0, 0, 0], ["Dy", "3b", 0, 0, 0.5], ["Te", "6c", 0, 0, 0.2384]], "relaxed_in": "r²SCAN+rVV10", "starting_structure": "a calculated one from the Materials Project"}, "ground_state": {"method": "r²SCAN+rVV10", "program": "our DFT code", "energy_above_hull_meV_per_atom": 0, "magnetic_order_without_4f_moments": "none"}, "notes_on_the_results": {"notes": ["The remaining notes are on the crystal's structure and ground state.", "The ground state's band edges weren't searched for again with spin–orbit coupling, so its gap with that may be too wide."]}, "run_times": {"this_property": ["Our DFT code, r²SCAN+rVV10 single point with Bader charges (4 atoms, 338 k-points): 7 s on 4 vCPUs (AMD EPYC)."]}}